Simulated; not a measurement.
{"formula": "Lu5Si3", "space_group": "P6_3/mcm", "property": "relaxed structure and ground state", "method": {"name": "rVV10", "program": "VASP 6.6.1", "in_general": "The crystal is relaxed with density functional theory in VASP, a plane-wave PAW code, using rVV10, a nonlocal van der Waals functional, with spin. DFT starts from a learned potential's guess (PET-MAD or PET-OMat) where that lies near the starting structure, and from the starting structure too where the guess goes far. A few collinear magnetic orders are tried wherever a moment survives, and the relaxation keeps the starting symmetry unless such an order lowers it. All this is at 0 K, for perfectly ordered crystals, without zero-point energy, spin–orbit coupling or a Hubbard U. VASP gives the energies, forces and stresses, and our own optimiser moves the atoms and the cell, with the stress corrected for the finite cutoff."}, "structure": {"cell": {"a": 8.23, "c": 6.154}, "sites": [["Lu", "4d", "1/3", "2/3", 0], ["Lu", "6g", 0.2411, 0, 0.25], ["Si", "6g", 0.6052, 0, 0.25]], "relaxed_in": "rVV10", "starting_structure": "a measured one from the Crystallography Open Database", "before_relaxation": {"space_group": "P6_3/mcm", "cell": {"a": 8.2, "c": 6.142}, "sites": [["Lu", "4d", "1/3", "2/3", 0], ["Lu", "6g", 0.2412, 0, 0.25], ["Si", "6g", 0.6045, 0, 0.25]]}}, "values": {"volume_Å3_per_atom": 22.56, "density_g_per_cm3": 8.82, "formation_energy_eV_per_atom": -0.621, "band_gap_eV": 0.0, "magnetic_order": "none"}, "measured": ["Measured at an unlisted temperature: a = 8.200 Å and c = 6.142 Å (Zeitschrift für Naturforschung B 59, 969, 2004; COD 7222809). The relaxed volume is 0.9% larger. In the measured cell, the relaxed fractional coordinates put every atom within 0.01 Å of its measured place."], "notes_on_the_results": {"notes": ["Relaxed Lu₅Si₃: space group P6_3/mcm, 16 atoms in the primitive cell, 22.56 Å³ per atom, 8.82 g/cm³", "Neighbours: Lu1 has 6 Si at 2.96 Å and 8 Lu (2 at 3.08 and 6 at 3.54 Å). Lu2 has 5 Si (2 at 2.84, 1 at 3.00 and 2 at 3.33 Å) and 10 Lu (2 at 3.44, 4 at 3.54 and 4 at 3.66 Å). Si has 9 Lu at 2.84 to 3.33 Å. The shortest Si–Si distance is 3.53 Å.", "Formation energy: −0.621 eV per atom, from hcp Lu (space group P6_3/mmc) and Si (space group Fd-3m).", "Magnetism: no moments. No lower state came from starting with parallel spins.", "Band gap (rVV10): none, so it is a metal. The density of states at the Fermi level, averaged over about 0.1 eV, is 0.51 per eV per atom."]}, "run_times": {"this_calculation": ["The learned potential PET-MAD, first guess at the structure, which DFT may not use (16 atoms): 11 s on 4 vCPUs (AMD EPYC).", "VASP, rVV10 single point, 4 runs (16 atoms): from 1.7 min (80 k-points, light settings) to 2.3 min (3×3×3 k-mesh, spin-polarised, light settings) on 32 vCPUs, summing to 8.2 min.", "The learned potential PET-OMat, finite-difference Hessian to precondition DFT's relaxation (16 atoms): 13 s on 4 vCPUs (AMD EPYC).", "VASP, rVV10 relaxation (16 atoms, 80 k-points, 7 steps): 7.5 min on 32 vCPUs (Intel Xeon).", "VASP, rVV10 single point with band energies (16 atoms, 175 k-points, bands at 64 k-points): 6.1 min on 32 vCPUs (AMD EPYC).", "Together these used 12 vCPU-hours."]}}